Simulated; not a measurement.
{"formula": "TiZnInGa", "space_group": "Pmmm", "property": "plasma frequency and Fermi velocity", "method": {"name": "r²SCAN", "program": "The DFT code and BoltzTraP2 26.3.1", "known_error": "In our tests on 28 metals, its plasma frequencies missed the measured ones by 13% in the median and were mostly too high, most of all in the magnets Fe and FeSn, at 1.7 and 2.6 times the measured."}, "notes": ["BoltzTraP2 interpolated the bands from 486 irreducible k-points. The sums over the Fermi surface are at 300 K, without spin–orbit coupling. The plasma frequency is Drude's, unscreened. All electrons are taken to have one mean free path λ, which isn't calculated. Correlations that make electrons heavier are left out."], "structure": {"cell": {"a": 4.011, "b": 4.023, "c": 4.143}, "sites": [["Ti", "1a", 0, 0, 0], ["Zn", "1g", 0, 0.5, 0.5], ["In", "1d", 0.5, 0, 0.5], ["Ga", "1f", 0.5, 0.5, 0]], "relaxed_in": "r²SCAN", "starting_structure": "a calculated one from the Alexandria database"}, "values": {"plasma_frequency_eV": 4.92, "rms_fermi_velocity_1e5_m_per_s": 7.29, "resistivity_times_mean_free_path_1e-16_ohm_m2": 15.8, "lowest_plasma_frequency_eV": 4.68, "highest_plasma_frequency_eV": 5.06, "resistivity_times_mean_free_path_along_best_axis_1e-16_ohm_m2": 14.9, "resistivity_times_mean_free_path_along_worst_axis_1e-16_ohm_m2": 16.9}, "ground_state": {"method": "r²SCAN", "program": "dft", "energy_above_hull_meV_per_atom": 86, "magnetic_order": "none"}, "notes_on_the_results": {"notes": ["The plasma frequency is 5.06 eV along b, 5.01 along a and 4.68 along c, with a root mean square of 4.92. On their own k-mesh, these sums have 0.29 states per eV and atom at the Fermi level.", "The resistivity times λ is 14.9 × 10⁻¹⁶ Ω m² along b, 15.8 along a and 16.9 along c, with a harmonic mean of 15.8."]}, "run_times": {"this_property": ["r²SCAN single point with band energies, 3 runs (4 atoms, 640 k-points): from 11 s (bands at 189 k-points) to 20 s (bands at 320 k-points) on 4 vCPUs, summing to 43 s.", "BoltzTraP2, band interpolation and Boltzmann transport, 2 runs (4 atoms): 7 s (2 bands, 189 irreducible k-points) and 9 s (3 bands, 486 irreducible k-points) on 4 vCPUs (Intel Xeon).", "Together these used 3.9 vCPU-minutes."]}}